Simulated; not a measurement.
{"formula": "Dy4O4Se3", "space_group": "Amm2", "property": "relaxed structure and formation energy", "method": {"name": "r²SCAN", "program": "our DFT code", "known_error": "On compounds of trivalent lanthanides with 4f in the core in our tests, it missed measured volumes by 1.5% and five formation enthalpies by 0.1 eV per atom on average. Its competing phases and elements may have used any of our builds. Put on one zero, their energies agreed within 0.13 meV per atom in nine of ten, but about one magnetic run in fifty ended in another state."}, "notes": ["A learned potential took the relaxation's first steps, and DFT finished it. No distortion of lower symmetry was looked for, except any that an order of spins or orbitals brings, so the crystal may be unstable against one.", "The hull is built from a list of measured and predicted phases of these elements, in the same method. Most of those were relaxed by a learned potential and then loosely by DFT, which in a few left the potential's cell as it was.", "A label such as Dy1 counts that element's sites, in the structure's order.", "Our list of phases has no other structure of this formula, so none was compared.", "Dy is calculated as trivalent, with its 4f electrons held in the core, so their moment and levels are left out. Its PAW file is pslibrary's, regenerated with an added f projector that was set by agreement with VASP.", "Holding 4f in the core leaves false steps in formation energy from one lanthanide to the next. In our tests against measurement, and relative to La₂O₃, the sesquioxides in plain r²SCAN are bound too weakly by 0.4 eV for each Pr, 0.25 for Nd and 0.1 for Sm, and too strongly by up to 0.1 for Tb to Er and 0.2 for Tm. Gd's and Lu's, with 4f in the valence, are 0.15 and 0.2 too weak on that scale. The steps are smaller in alloys. The energy above the hull mostly cancels these steps. A frozen 4f shell overstates the lanthanides' contraction. In our r²SCAN tests against measured cells, insulators' volumes were typically 2% too large with Pr or Nd and 1 to 2% too small with Dy to Tm, against 0.5% too large with Y, La or Lu.", "The gap in r²SCAN is typically 20 to 30% too narrow, by our tests."], "values": {"formation_energy_eV_per_atom": -3.147, "energy_above_hull_meV_per_atom": 1, "band_gap_eV": 1.52, "gap_is_direct": true, "least_direct_gap_eV": 1.52, "density_g_per_cm3": 8.03, "volume_Å3_per_atom": 17.88, "magnetic_order_without_4f_moments": "none", "dimensions_of_bonding": 3, "is_polar": true, "nearest_neighbours_Å": {"Dy–O": 2.2, "Se–Se": 2.46}, "neighbours": {"Dy1": "4 O (2 at 2.20 and 2 at 2.27 Å) and 2 Se at 3.03 Å [5 more Se at 3.85 to 3.94 Å]", "Dy2 and Dy3": "4 O at 2.25 to 2.31 Å and 4 Se at 3.04 to 3.21 Å", "O1": "4 Dy (2 at 2.20 and 2 at 2.26 Å)", "O2": "4 Dy (2 at 2.26 and 2 at 2.31 Å)", "O3": "4 Dy (2 at 2.25 and 2 at 2.27 Å)", "Se1": "2 Se at 2.95 Å and 6 Dy (2 at 3.03 and 4 at 3.21 Å)", "Se2": "2 Se at 2.46 and 2.95 Å and 4 Dy (2 at 3.04 and 2 at 3.06 Å)"}, "shortest_distances_of_other_pairs_Å": {"Dy–Dy": 3.51}, "lowest_mixture_of_other_formulas": [{"formula": "Dy2O2Se", "space_group": "P-3m1", "share_of_atoms": 0.909, "formation_energy_eV_per_atom": -3.463, "structure_is_from": "the Materials Project"}, {"formula": "Se", "share_of_atoms": 0.091}], "energy_above_that_mixture_meV_per_atom": 1}, "measured": ["Measured on Dy4O4Se3 (Cmcm): band gap 1.32 eV (powder, diffuse reflectance)."], "structure": {"cell": {"a": 8.277, "b": 3.834, "c": 12.394}, "sites": [["Dy", "2a", 0, 0, 0], ["Dy", "2b", 0.5, 0, 0.0161], ["Dy", "4c", 0.2376, 0, 0.6768], ["O", "2a", 0, 0, 0.5865], ["O", "2b", 0.5, 0, 0.6131], ["O", "4c", 0.2448, 0, 0.0822], ["Se", "2a", 0, 0, 0.3103], ["Se", "4c", 0.3516, 0, 0.3512]], "relaxed_in": "r²SCAN", "before_relaxation": {"source": "a calculated one from the Alexandria database", "space_group": "Amm2", "cell": {"a": 8.301, "b": 3.864, "c": 12.532}, "sites": [["Dy", "2a", 0, 0, 0], ["Dy", "2b", 0.5, 0, 0.0108], ["Dy", "4c", 0.2405, 0, 0.6741], ["O", "2a", 0, 0, 0.5871], ["O", "2b", 0.5, 0, 0.6076], ["O", "4c", 0.2457, 0, 0.0802], ["Se", "2a", 0, 0, 0.3144], ["Se", "4c", 0.3462, 0, 0.3471]]}}, "notes_on_the_results": {"notes": ["Through its 4 O and 2 Se, Dy1 shares edges with 8 Dy, and corners with 6 Dy (Dy–O/Se–Dy 132 to 141°). Through its 4 O and 4 Se, Dy2 shares faces with 2 Dy, edges with 6 Dy, and corners with 6 Dy. Through its 4 O and 4 Se, Dy3 shares faces with 3 Dy, edges with 6 Dy, and corners with 7 Dy.", "The formation energy is relative to hcp Dy (taken without spin, though weak 5d moments would lower that metal by about 20 meV per atom in r²SCAN with 4f frozen), O₂ molecules and trigonal Se.", "The relaxed crystal is itself among the listed phases, one built by analogy with a form of Sm₄O₄Se₃.", "No moments survive from a start with parallel spins.", "The band gap is direct, at the zone-boundary point k = (0.5, 0, 0). Here k is in the reciprocal axes of the conventional cell."]}, "run_times": {"relaxation_and_ground_state": ["The learned potential PET-OMat, first guess at the structure, which DFT may not use (11 atoms): 12 s on 4 vCPUs (AMD EPYC).", "Our DFT code, r²SCAN single point, 2 runs (11 atoms): 25 s (48 k-points, spin-polarised) and 42 s (240 k-points) on 4 vCPUs (Intel Xeon).", "Our DFT code, r²SCAN relaxation (11 atoms, 48 k-points, 6 steps): 24 s on 4 vCPUs (Intel Xeon).", "Our DFT code, r²SCAN single point with band energies, 2 runs (11 atoms, 48 k-points): 27 s (bands at 82 k-points) and 27 s (bands at 36 k-points) on 4 vCPUs (Intel Xeon).", "Together these used 10 vCPU-minutes."]}}